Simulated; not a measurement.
{"formula": "YAg3Sc2Te6", "space_group": "C2/m", "property": "spin–orbit splittings at the band edges", "method": {"name": "r²SCAN with spin–orbit coupling", "program": "dft", "known_error": "In our tests on 11 semiconductors with no atom heavier than tellurium, r²SCAN's split-off energies were typically 5% under the measured ones (in Carrier and Wei, arXiv:cond-mat/0403409), while its gaps are usually too narrow, and its spin splittings have had only one test against measurement (Sakano et al., arXiv:1205.3005)."}, "notes": ["The bands, and so the gap, were made self-consistent with spin–orbit coupling, with no atom moved.", "The crystal has an inversion, which with time reversal keeps every level twofold, so no band's spins are split.", "Coordinates of k are in the reciprocal axes of the conventional cell.", "The remaining notes are on the crystal's structure and ground state.", "r²SCAN+rVV10 puts Cu's and Ag's filled d levels too high, so such a compound's gap is typically 0.6 to 1.1 eV too narrow, and can close.", "With spin–orbit coupling a gap in r²SCAN+rVV10 is usually too narrow, so it needn't be nearer the real one than the gap without."], "values": {"r²SCAN_gap_without_the_coupling_eV": 0.73, "r²SCAN_gap_with_the_coupling_eV": 0.49, "valence_top_at": "zone-boundary point k = (0, 0, 0.5)", "conduction_bottom_at": "zone-boundary point k = (0, 1, 0)", "valence_spin_splitting_meV": 0, "valence_spin_splitting_coefficient_α_eV_Å": 0, "conduction_spin_splitting_meV": 0, "conduction_spin_splitting_coefficient_α_eV_Å": 0}, "structure": {"cell": {"a": 7.364, "b": 12.762, "c": 7.355, "beta": 109.26}, "sites": [["Ag", "2a", 0, 0, 0], ["Ag", "4g", 0, 0.3398, 0], ["Y", "2d", 0, 0.5, 0.5], ["Sc", "4h", 0, 0.1679, 0.5], ["Te", "4i", 0.2351, 0, 0.7462], ["Te", "8j", 0.246, 0.1729, 0.2541]], "relaxed_in": "r²SCAN+rVV10", "starting_structure": "a calculated one from the Alexandria database"}, "ground_state": {"method": "r²SCAN+rVV10", "program": "dft", "energy_above_hull_meV_per_atom": 65, "magnetic_order": "none"}, "notes_on_the_results": {"notes": ["Without the coupling, neither edge is a threefold level that lies clear of the other bands, so no split-off energy is given."]}, "run_times": {"this_property": ["r²SCAN single point, 2 runs (12 atoms): 10 s (3×3×3 k-mesh) and 22 s (5×5×5 k-mesh) on 4 vCPUs (AMD EPYC).", "r²SCAN single point with band energies, 2 runs (12 atoms, 80 k-points): 10 s (bands at 37 k-points) and 16 s (bands at 131 k-points) on 16 vCPUs (AMD EPYC).", "r²SCAN+SOC single point with band energies (12 atoms, 60 k-points, with a search for the band edges over many further k-points): 26 s on 16 vCPUs (AMD EPYC).", "Together these used 16 vCPU-minutes."]}}